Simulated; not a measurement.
{"formula": "Be2(BO3)F", "space_group": "R-3c", "property": "relaxed structure and formation energy", "method": {"name": "r²SCAN", "program": "dft", "known_error": "On oxides and halides in our tests, it missed measured formation enthalpies by 0.07 eV per atom and volumes by 1% on average. Its competing phases and elements may have used any of our builds. Put on one zero, their energies agreed within 0.13 meV per atom in nine of ten, but about one magnetic run in fifty ended in another state."}, "notes": ["A learned potential took the relaxation's first steps, and DFT finished it. No distortion of lower symmetry was looked for, except any that an order of spins or orbitals brings, so the crystal may be unstable against one.", "The hull is built from a list of measured and predicted phases of these elements, in the same method. Most of those were relaxed by a learned potential and then loosely by DFT, which in a few left the potential's cell as it was.", "Our list of phases has no other structure of this formula, so none was compared.", "The gap in r²SCAN is typically 20 to 30% too narrow, by our tests."], "values": {"formation_energy_eV_per_atom": -3.008, "energy_above_hull_meV_per_atom": 0, "cohesive_energy_eV_per_atom": 6.32, "band_gap_eV": 6.87, "gap_is_direct": true, "least_direct_gap_eV": 6.87, "density_g_per_cm3": 2.24, "volume_Å3_per_atom": 10.13, "magnetic_order": "none", "dimensions_of_bonding": 3, "is_polar": false, "nearest_neighbours_Å": {"B–O": 1.37, "Be–F": 1.57}, "neighbours": {"Be": "1 F at 1.57 Å and 3 O at 1.62 Å [BeFO₃ tetrahedron]", "B": "3 O at 1.37 Å", "O": "1 B at 1.37 Å and 2 Be at 1.62 Å", "F": "2 Be at 1.57 Å (180° apart)"}, "shortest_distances_of_other_pairs_Å": {"Be–Be": 2.76}, "lowest_mixture_of_other_formulas": [{"formula": "BeB2O4", "space_group": "R-3", "share_of_atoms": 0.5, "formation_energy_eV_per_atom": -2.705, "structure_is_from": "our own calculations"}, {"formula": "BeO", "space_group": "P6_3mc", "share_of_atoms": 0.286, "formation_energy_eV_per_atom": -2.978, "structure_is_from": "the Materials Project"}, {"formula": "BeF2", "space_group": "P3_121", "share_of_atoms": 0.214, "formation_energy_eV_per_atom": -3.503, "structure_is_from": "the Materials Project"}], "energy_above_that_mixture_meV_per_atom": -54}, "measured": ["Measured at 153 K: a = 4.443 Å and c = 24.956 Å (Guo et al., Inorganic Chemistry, 2016; COD 4347898). The relaxed volume is 0.2% smaller. In the measured cell, the relaxed fractional coordinates put every atom within 0.01 Å of its measured place.", "Measured: volume 10.16 Å³/atom (153 K, diffraction)."], "structure": {"cell": {"a": 4.438, "c": 24.951}, "sites": [["Be", "12c", 0, 0, 0.0629], ["B", "6a", 0, 0, 0.25], ["O", "18e", 0.3087, 0, 0.25], ["F", "6b", 0, 0, 0]], "relaxed_in": "r²SCAN", "before_relaxation": {"source": "a measured one from the Crystallography Open Database", "space_group": "R-3c", "cell": {"a": 4.443, "c": 24.956}, "sites": [["Be", "12c", 0, 0, 0.0629], ["B", "6a", 0, 0, 0.25], ["O", "18e", 0.3087, 0, 0.25], ["F", "6b", 0, 0, 0]]}}, "notes_on_the_results": {"notes": ["Through its 3 O and 1 F, Be shares corners with 4 Be (Be–O/F–Be 117 to 180°) and 3 B. Through its 3 O, B shares corners with 6 Be.", "The formation energy is relative to hcp Be, α-rhombohedral B, O₂ molecules and F₂ molecules.", "The relaxed crystal is itself among the listed phases, one from the Materials Project, and the Materials Project or the COD lists a sample in its space group.", "No moments survive from a start with parallel spins.", "The band gap is direct, at Γ."]}, "run_times": {"relaxation_and_ground_state": ["r²SCAN single point, 2 runs (14 atoms): 7 s (64 k-points, spin-polarised) and 8 s (338 k-points) on 4 vCPUs (AMD EPYC).", "r²SCAN relaxation (14 atoms, 64 k-points, 6 steps): 7 s on 4 vCPUs (AMD EPYC).", "r²SCAN single point with band energies, 2 runs (14 atoms, 64 k-points): 5 s (bands at 3 k-points) and 7 s (bands at 50 k-points) on 4 vCPUs (AMD EPYC).", "Together these used 2.3 vCPU-minutes."]}}